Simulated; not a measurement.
{"formula": "Na3Sc3ZrSe8", "space_group": "R-3m", "property": "electric field gradients and quadrupole couplings", "method": {"name": "r²SCAN", "program": "dft", "known_error": "In our tests on 74 crystals, 83 quadrupole couplings of various elements lay typically 10% from the measured ones, and within 25% four times in five, though small ones can be far off."}, "notes": ["The gradients are for atoms at rest. Vzz is the tensor's principal value of largest size. A coupling is the size of eQVzz/h, for the isotope's tabulated quadrupole moment Q (Stone, IAEA, INDC(NDS)-0833, 2021). A site's number counts its element's sites in the structure's order.", "The remaining notes are on the crystal's structure and ground state.", "The gap in r²SCAN is typically 20 to 30% too narrow, by our tests."], "caution": "Some of these results are doubtful; see the notes after them.", "structure": {"cell": {"a": 7.792, "c": 20.87}, "sites": [["Na", "9d", 0.5, 0, 0.5], ["Sc", "9e", 0.5, 0, 0], ["Zr", "3a", 0, 0, 0], ["Se", "6c", 0, 0, 0.2603], ["Se", "18h", 0.1669, 0.8331, 0.5938]], "relaxed_in": "r²SCAN", "starting_structure": "a calculated one from the Alexandria database"}, "values": {"sites": {"Na": {"Vzz_1e21_V_per_m2": -0.24, "asymmetry": 0.38, "Vzz_axis": "at 42° to its shortest bond (to Se)", "isotope": "23Na", "quadrupole_coupling_size_MHz": 0.609, "highest_NQR_line_MHz": 0.312}, "Sc": {"Vzz_1e21_V_per_m2": -0.21, "asymmetry": 0.87, "isotope": "45Sc", "quadrupole_coupling_size_MHz": 1.11, "highest_NQR_line_MHz": 0.218}, "Zr": {"Vzz_1e21_V_per_m2": -0.057, "asymmetry": 0.0, "isotope": "91Zr", "quadrupole_coupling_size_MHz": 0.243, "highest_NQR_line_MHz": 0.073}, "Se1": {"Vzz_1e21_V_per_m2": 0.51, "asymmetry": 0.0}, "Se2": {"Vzz_1e21_V_per_m2": 1.0, "asymmetry": 0.99}}}, "ground_state": {"method": "r²SCAN", "program": "dft", "energy_above_hull_meV_per_atom": 0, "magnetic_order": "none"}, "notes_on_the_results": {"notes": ["Where the asymmetry is near 1, Vzz's sign and axis say little."]}, "run_times": {"this_property": ["r²SCAN single point with electric field gradients (15 atoms, 5×5×5 k-mesh): 19 s on 4 vCPUs (Intel Xeon)."]}}